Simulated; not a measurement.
{"formula": "MnSc2Se4", "space_group": "Fd-3m", "property": "band gap and magnetic moments under pressure", "method": {"name": "r²SCAN, from cells of slightly less and more volume with the shape and atoms relaxed, at 0 K", "program": "dft", "known_error": "In our tests of r²SCAN on nine mostly stiff crystals without moments, the gap's dE/d ln V was on average 1.0 eV from the measured one and its dE/dP 7 meV per GPa, though a soft crystal's error per GPa can be many times that, and those tests say nothing of a magnet's slopes."}, "notes": ["The remaining notes are on the crystal's structure and ground state.", "r²SCAN can choose the wrong magnetic order, or give one to a crystal that really has none."], "caution": "The crystal's structure or ground state is in some doubt; see the notes after the results.", "values": {"gap_slope_with_pressure_meV_per_GPa": -30.9, "gap_slope_with_log_volume_eV": 1.99, "least_direct_gap_slope_with_log_volume_eV": 1.99, "log_moment_slope_with_log_volume": 0.09, "hydrostatic_bulk_modulus_GPa": 64.4}, "structure": {"origin_choice": 2, "cell": {"a": 11.119}, "sites": [["Mn", "8a", 0.125, 0.125, 0.125], ["Sc", "16d", 0.5, 0.5, 0.5], ["Se", "32e", 0.2564, 0.2564, 0.2564]], "relaxed_in": "r²SCAN", "starting_structure": "a calculated one from the Materials Project"}, "ground_state": {"method": "r²SCAN", "program": "dft", "energy_above_hull_meV_per_atom": 0, "band_gap_eV": 1.29, "magnetic_order": "antiferromagnetic"}, "notes_on_the_results": {"notes": ["With 2% less and more volume (steps of 0.02 in ln V), and the shape and atoms relaxed, in the same magnetic order, the pressure changes by +1.34 and −1.24 GPa, which is a bulk modulus of 64.4 GPa.", "The r²SCAN gap changes by −41 meV when squeezed and by +38 meV when stretched, so dE/d ln V is 1.99 eV and dE/dP is −30.9 meV per GPa.", "The gap stays direct, so the least direct gap has nearly the same slope.", "The integral of the spin density's size, which is 0.71 μB per atom, changes by −0.19% when squeezed and by +0.18% when stretched, so d ln m/d ln V is 0.09.", "The remaining notes are on the crystal's structure and ground state.", "Without a U, the gap in r²SCAN of a compound with moments on an open d shell can be several times too narrow."]}, "run_times": {"this_property": ["r²SCAN relaxation in a fixed cell, 6 runs (28 atoms, 64 k-points, spin-polarised): from 50 s (1 step) to 2.3 min (3 steps) on 16 vCPUs, summing to 8.2 min.", "r²SCAN single point with band energies, 3 runs (28 atoms, 64 k-points, bands at 42 k-points, spin-polarised): 65 to 75 s each on 16 vCPUs (AMD EPYC), summing to 3.6 min.", "Together these used 3.1 vCPU-hours."]}}